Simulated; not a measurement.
{"formula": "KBe2(BO3)F2", "space_group": "R-3c", "property": "lattice thermal conductivity", "of": {"temperature_K": 600}, "method": {"name": "the phonons' Boltzmann equation with three-phonon, four-phonon and isotope scattering, and wave-like tunnelling between branches, on forces from r²SCAN", "program": "The DFT code, phono3py 4.13 and FourPhonon 1.3, with our own scripts for the force constants", "known_error": "In our tests near 300 K, some in PBEsol, crystals that were too anharmonic for this method or had imaginary modes came out at 0.3 to 4 times the measured value."}, "notes": ["Wavevectors q are in the reciprocal axes of the conventional cell.", "The remaining notes are on the crystal's structure and ground state.", "The gap in r²SCAN is typically 20 to 30% too narrow, by our tests."], "caution": "Some of these results are doubtful; see the notes after them.", "structure": {"cell": {"a": 4.425, "c": 37.071}, "sites": [["K", "6b", 0, 0, 0], ["Be", "12c", 0, 0, 0.0988], ["B", "6a", 0, 0, 0.25], ["O", "18e", 0.3094, 0, 0.25], ["F", "12c", 0, 0, 0.1398]], "relaxed_in": "r²SCAN", "starting_structure": "a measured one from the Crystallography Open Database"}, "values": {"conductivity_W_per_m_K": null}, "ground_state": {"method": "r²SCAN", "program": "dft", "energy_above_hull_meV_per_atom": 0, "magnetic_order": "none"}, "notes_on_the_results": {"notes": ["The conductivity isn't settled, since at 600 K the calculated widths of its phonons are on average 11.3% of their frequencies, and we trust this perturbation theory only up to 8%. Without four-phonon scattering, whose calculated rates are unsure once they are so high, the mean width would be 5.7%. The fitted force constants give no imaginary phonon.", "The solution itself came to 2.09 W/(m K), as a mean over directions. That and the figures below may be far off, and count as no values. In our tests, crystals that were too anharmonic mostly came out at 0.4 to 0.9 times their measured conductivities, but CuI at 4 times. The force constants were fitted to the forces in 78 randomly displaced supercells, with Born charges found by perturbation theory with r²SCAN.", "By direction, the solution came to 2.77 W/(m K) in the plane of a and b, and 0.74 along c.", "The heat capacity is 3.00 MJ/(m³ K). In displacements as large as classical thermal motion's, the cubic forces are 20% of the harmonic ones. The strongest bonds set that figure, which says little of a loosely held atom. Over all the modes, most of which carry little heat, the phonons' widths are on average 11.3% of their frequencies, and would be 5.7% without four-phonon scattering. Four-phonon collisions make 31% of the scattering of those that carry the heat.", "Half of the heat is carried by phonons below 420 cm⁻¹, and nine tenths below 616, in a spectrum that reaches 1422 and whose widest gap runs from 1071 to 1312. Half is carried by free paths of over 1.7 nm, in modes that hold 6.6% of the heat capacity. Half is carried by phonons that are faster than 3.7 km/s, and half by those that live longer than 0.45 ps. These medians follow whichever modes still carry the heat, so more scattering can raise them. Those figures are of the mean over directions. In the worst one, half of the heat is carried by modes that hold 0.88% of the heat capacity, and the carriers' velocities have a median component that way of 1.6 km/s, and their lifetimes a median of 0.62 ps. In the best, those are 4.0%, 3.2 km/s and 0.45 ps.", "By frequency, in steps of 100 cm⁻¹ from zero, the shares of the heat are 17, 12, 7, 13, 14, 26, 6, 1 and 2%, with 3% above 900. By branch, counted from the lowest at each wavevector, the first 6 carry 5, 3, 3, 2, 2 and 1%, and the other 48 together 83%.", "These are the 8 modes with the largest shares of the heat on this mesh of 363 wavevectors, each with its number of equivalent wavevectors, its frequency, speed and lifetime, and their joint share: branch 1 at q = (1/11, 0, 0), ×6, 24 cm⁻¹, 3.1 km/s, 3.0 ps, 1.1%; branch 3 at q = (0, 0, 1), a wave that triples the cell, ×2, 30 cm⁻¹, 3.2 km/s, 5.3 ps, 1.0%; branch 15 at q = (1/11, 1/11, 1), ×12, 169 cm⁻¹, 7.8 km/s, 0.28 ps, 0.9%; branch 3 at q = (0, 1/11, 1), ×6, 49 cm⁻¹, 3.3 km/s, 1.9 ps, 0.8%; branch 2 at q = (1/11, 0, 0), ×6, 41 cm⁻¹, 3.4 km/s, 1.8 ps, 0.8%; branch 31 at q = (1/11, 2/11, 1), ×12, 592 cm⁻¹, 4.9 km/s, 0.72 ps, 0.7%; branch 31 at q = (2/11, 1/11, 0), ×12, 591 cm⁻¹, 4.9 km/s, 0.71 ps, 0.7%; branch 31 at q = (2/11, 1/11, 1), ×12, 592 cm⁻¹, 4.9 km/s, 0.71 ps, 0.7%. The modes nearest Γ also stand for the longer waves that the mesh misses, so their shares, and those of the lowest frequencies, depend on the mesh. The four-phonon rates are sampled at random, so the lifetime and share of a mode that is scattered mostly that way can be far off.", "It would be 43% higher without four-phonon scattering, 1% higher with one isotope of each element, and 1% lower by relaxation times, which treat every collision as resisting the flow. Tunnelling between modes gives 31% of it, or 0.66 W/(m K), which is left out of the shares of the heat above. In grains of 100 nm, whose walls scatter every phonon, it is 2.06 W/(m K), or 99% as much. That includes 0.66 W/(m K) of tunnelling, which was calculated again with the walls' scattering added to the modes' widths. Of the heat in those grains, tunnelling aside, half is carried below 421 cm⁻¹ and nine tenths below 622, and the lowest three branches carry 11%. With tunnelling, the conductivity within such a grain is 2.73 W/(m K) along a, 2.73 along b and 0.73 along c. Tunnelling isn't calculated again for the mean values without four-phonon scattering and with one isotope of each element, but is held at 0.66 W/(m K).", "By the fitted force constants, the lowest optical mode at Γ is 57 cm⁻¹, moving the atoms mostly perpendicular to c, with 63% of its kinetic energy on O, 16% on Be and 12% on B; and the lowest mode of the waves that double the cell, at q = (0, 0, 3/2), is 38 cm⁻¹, moving the atoms mostly perpendicular to c, with 41% of its kinetic energy on O, 19% on F, 18% on K and 13% on Be. Under 40 cm⁻¹ the fit can be off by tens of cm⁻¹, and can hide a weak instability. A mode can be low because its atoms are heavy, so these shares needn't show which atom is held most loosely.", "At 600 K its phonons are strongly damped. Heat then also shifts their frequencies, which is left out, and can change the value by a third or more.", "A separate calculation of its harmonic spectrum, by frozen waves, found no imaginary mode at its own wavevectors."]}, "run_times": {"this_property": ["Drawing of randomly displaced supercells: 2 s on 4 vCPUs (AMD EPYC).", "r²SCAN single point, 34 runs: from 5 s (90 atoms, 3 k-points) to 12 s (90 atoms, 8 k-points) on 16 vCPUs, summing to 4.1 min.", "r²SCAN single point, 48 runs: from 8 s (54 atoms, 3 k-points) to 17 s (72 atoms, 4 k-points) on 4 vCPUs (AMD EPYC), summing to 10 min.", "r²SCAN DFPT permittivity and Born charges with their ground state (18 atoms, 50 k-points, further k-points of its own for the field's response): 9 s on 16 vCPUs (AMD EPYC).", "phono3py and FourPhonon, phonon Boltzmann transport with three-phonon scattering and randomly sampled four-phonon processes, after a fit of force constants to given forces (18 atoms, 363 three-phonon q-points): 3.3 min on 16 vCPUs (AMD EPYC).", "Together these used 2.7 vCPU-hours."]}}